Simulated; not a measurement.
{"formula": "MnGeO3", "space_group": "Pbca", "property": "cell", "units": {"volume": "Å³ per atom", "a": "Å", "b": "Å", "c": "Å"}, "notes": ["A calculated cell leaves out zero-point and thermal expansion, unless its method names them.", "The starting structure is a calculated one from the Materials Project, with 80 atoms in the primitive cell.", "The ground states with a U are in r²SCAN+U (U = 1.7 eV on Mn) and PBE+U (U = 3.9 eV on Mn).", "Each ground state has the lowest of a few collinear magnetic orders, which needn't be the real crystal's.", "A method without structure_from relaxed the crystal itself. Its time sums all of its runs on this crystal, with any search of magnetic orders. A method with structure_from starts from that ground state, whose runs its time leaves out, and so does one with relaxed_again_from, which then relaxes the crystal by its own method. Runs on elements and free atoms, which many crystals share, are mostly left out too. Machines differ, so like runs' times can differ severalfold. K-points are counted before symmetry."], "caution": "Some of these results are doubtful; see the notes after them.", "calculated": {"the local density approximation": [{"method": "LDA", "program": "our DFT code", "values": {"volume": 11.6, "a": 5.372, "b": 19.02, "c": 9.08}, "magnetic_order": "antiferromagnetic", "vCPU_hours": 56, "longest_run": "Our DFT code, LDA relaxation (80 atoms, 40 k-points, spin-polarised, 6 steps): 11 min on 16 vCPUs (Intel Xeon)"}], "GGAs": [{"method": "AM05", "program": "VASP 6.6.1", "values": {"volume": 12.25, "a": 5.464, "b": 19.271, "c": 9.31}, "magnetic_order": "antiferromagnetic"}, {"method": "BLYP", "program": "our DFT code", "values": {"volume": 13.24, "a": 5.606, "b": 19.705, "c": 9.592}, "magnetic_order": "antiferromagnetic", "vCPU_hours": 34, "longest_run": "Our DFT code, BLYP single point with band energies (80 atoms, 48 k-points, bands at 45 k-points, spin-polarised): 12 min on 16 vCPUs (Intel Xeon)"}, {"method": "PBE", "program": "our DFT code", "values": {"volume": 12.7, "a": 5.533, "b": 19.491, "c": 9.422}, "magnetic_order": "antiferromagnetic", "vCPU_hours": 37, "longest_run": "Our DFT code, PBE single point with band energies (80 atoms, 40 k-points, bands at 8 k-points, spin-polarised): 20 min on 16 vCPUs (Intel Xeon)"}, {"method": "PBEsol", "program": "our DFT code", "values": {"volume": 12.09, "a": 5.446, "b": 19.236, "c": 9.233}, "magnetic_order": "antiferromagnetic", "vCPU_hours": 32, "longest_run": "Our DFT code, PBEsol single point with band energies (80 atoms, 40 k-points, bands at 8 k-points, spin-polarised): 6.8 min on 16 vCPUs (Intel Xeon)"}, {"method": "revPBE", "program": "our DFT code", "values": {"volume": 13.21, "a": 5.602, "b": 19.68, "c": 9.588}, "magnetic_order": "antiferromagnetic", "vCPU_hours": 32, "longest_run": "Our DFT code, revPBE single point (80 atoms, 40 k-points, spin-polarised): 7.1 min on 16 vCPUs (Intel Xeon)"}, {"method": "RPBE", "program": "our DFT code", "values": {"volume": 13.4, "a": 5.624, "b": 19.757, "c": 9.644}, "magnetic_order": "antiferromagnetic", "vCPU_hours": 27, "longest_run": "Our DFT code, RPBE single point (80 atoms, 40 k-points, spin-polarised): 13 min on 16 vCPUs (Intel Xeon)"}], "GGAs with dispersion forces": [{"method": "BEEF-vdW", "program": "VASP 6.6.1", "values": {"volume": 12.9, "a": 5.56, "b": 19.632, "c": 9.456}, "magnetic_order": "antiferromagnetic"}, {"method": "optB86b-vdW", "program": "VASP 6.6.1", "values": {"volume": 12.25, "a": 5.474, "b": 19.38, "c": 9.241}, "magnetic_order": "antiferromagnetic"}, {"method": "optB88-vdW", "program": "VASP 6.6.1", "values": {"volume": 12.39, "a": 5.494, "b": 19.441, "c": 9.277}, "magnetic_order": "antiferromagnetic"}, {"method": "PBE+D3", "program": "our DFT code", "caution": "Some of these results are doubtful; see the notes after them.", "values": {"volume": 12.29, "a": 5.479, "b": 19.387, "c": 9.261}, "magnetic_order": "antiferromagnetic", "vCPU_hours": 26, "longest_run": "Our DFT code, PBE+D3 relaxation (80 atoms, 24 k-points, spin-polarised, 5 steps): 8.4 min on 16 vCPUs (Intel Xeon)"}, {"method": "rev-vdW-DF2", "program": "VASP 6.6.1", "values": {"volume": 12.32, "a": 5.485, "b": 19.367, "c": 9.276}, "magnetic_order": "antiferromagnetic"}, {"method": "revPBE+D3", "program": "our DFT code", "caution": "Some of these results are doubtful; see the notes after them.", "values": {"volume": 12.29, "a": 5.481, "b": 19.412, "c": 9.242}, "magnetic_order": "antiferromagnetic", "vCPU_hours": 28, "longest_run": "Our DFT code, revPBE+D3 single point with band energies (80 atoms, 40 k-points, bands at 45 k-points, spin-polarised): 9.4 min on 16 vCPUs (Intel Xeon)"}, {"method": "rVV10", "program": "VASP 6.6.1", "notes": ["The ground state's runs didn't search the filling of the open d or f shell, so a state of lower energy, perhaps with a gap, may have been missed."], "values": {"volume": 12.58, "a": 5.534, "b": 19.512, "c": 9.321}, "magnetic_order": "antiferromagnetic"}, {"method": "vdW-DF-cx", "program": "VASP 6.6.1", "values": {"volume": 12.15, "a": 5.459, "b": 19.325, "c": 9.217}, "magnetic_order": "antiferromagnetic"}, {"method": "vdW-DF2", "program": "VASP 6.6.1", "values": {"volume": 13.23, "a": 5.622, "b": 19.805, "c": 9.506}, "magnetic_order": "antiferromagnetic"}, {"method": "vdW-DF3-opt2", "program": "VASP 6.6.1", "values": {"volume": 12.25, "a": 5.475, "b": 19.336, "c": 9.253}, "magnetic_order": "antiferromagnetic"}], "meta-GGAs": [{"method": "LAK", "program": "VASP 6.6.1", "values": {"volume": 12.57, "a": 5.532, "b": 19.416, "c": 9.36}, "magnetic_order": "antiferromagnetic"}, {"method": "MS2", "program": "VASP 6.6.1", "values": {"volume": 12.22, "a": 5.458, "b": 19.324, "c": 9.273}, "magnetic_order": "antiferromagnetic"}, {"method": "r²SCAN", "program": "our DFT code", "values": {"volume": 12.2, "a": 5.466, "b": 19.298, "c": 9.253}, "magnetic_order": "antiferromagnetic", "vCPU_hours": 28, "longest_run": "Our DFT code, r²SCAN single point with band energies (80 atoms, 40 k-points, bands at 6 k-points, spin-polarised): 8.0 min on 16 vCPUs (Intel Xeon)"}, {"method": "r²SCAN", "program": "VASP 6.6.1", "values": {"volume": 12.24, "a": 5.473, "b": 19.322, "c": 9.256}, "magnetic_order": "antiferromagnetic"}, {"method": "r²SCAN+D3", "program": "our DFT code", "caution": "Some of these results are doubtful; see the notes after them.", "values": {"volume": 12.05, "a": 5.445, "b": 19.251, "c": 9.196}, "magnetic_order": "antiferromagnetic", "vCPU_hours": 35, "longest_run": "Our DFT code, r²SCAN+D3 single point (80 atoms, 12 k-points, spin-polarised, light settings): 3.9 min on 16 vCPUs (Intel Xeon)"}, {"method": "r²SCAN+D4", "program": "our DFT code", "values": {"volume": 12.08, "a": 5.452, "b": 19.258, "c": 9.207}, "magnetic_order": "antiferromagnetic", "vCPU_hours": 36, "longest_run": "Our DFT code, r²SCAN+D4 single point (80 atoms, 12 k-points, spin-polarised, light settings): 3.9 min on 16 vCPUs (Intel Xeon)"}, {"method": "r²SCAN+rVV10", "program": "our DFT code", "values": {"volume": 12.04, "a": 5.444, "b": 19.251, "c": 9.186}, "magnetic_order": "antiferromagnetic", "vCPU_hours": 39, "longest_run": "Our DFT code, r²SCAN+rVV10 relaxation (80 atoms, 24 k-points, spin-polarised, 5 steps): 9.4 min on 16 vCPUs (Intel Xeon)"}, {"method": "SCAN", "program": "VASP 6.6.1", "values": {"volume": 12.16, "a": 5.46, "b": 19.292, "c": 9.237}, "magnetic_order": "antiferromagnetic"}], "functionals with a Hubbard U": [{"method": "PBE+U", "program": "our DFT code", "values": {"volume": 12.89, "a": 5.571, "b": 19.595, "c": 9.443}, "magnetic_order": "antiferromagnetic", "vCPU_hours": 25, "longest_run": "Our DFT code, PBE+U relaxation (80 atoms, 48 k-points, spin-polarised, 5 steps): 15 min on 16 vCPUs (Intel Xeon)"}, {"method": "r²SCAN+U", "program": "our DFT code", "values": {"volume": 12.28, "a": 5.48, "b": 19.335, "c": 9.27}, "magnetic_order": "antiferromagnetic", "vCPU_hours": 29, "longest_run": "Our DFT code, r²SCAN+U single point with band energies (80 atoms, 40 k-points, bands at 23 k-points, spin-polarised): 17 min on 16 vCPUs (Intel Xeon)"}], "hybrid functionals": [{"method": "B3LYP", "program": "our DFT code", "values": {"volume": 12.75, "a": 5.548, "b": 19.47, "c": 9.444}, "magnetic_order": "antiferromagnetic", "vCPU_hours": 63, "longest_run": "Our DFT code, B3LYP single point (80 atoms, 4 k-points, spin-polarised): 21 min on 32 vCPUs (Intel Xeon)"}, {"method": "HSE06", "program": "our DFT code", "values": {"volume": 12.37, "a": 5.491, "b": 19.317, "c": 9.329}, "magnetic_order": "antiferromagnetic", "vCPU_hours": 54, "longest_run": "Our DFT code, HSE06 single point (80 atoms, 4 k-points, spin-polarised): 10 min on 32 vCPUs (Intel Xeon)"}, {"method": "HSE06+D3", "program": "our DFT code", "caution": "Some of these results are doubtful; see the notes after them.", "values": {"volume": 11.98, "a": 5.436, "b": 19.2, "c": 9.184}, "magnetic_order": "antiferromagnetic", "vCPU_hours": 67, "longest_run": "Our DFT code, HSE06+D3 single point (80 atoms, 4 k-points, spin-polarised): 16 min on 32 vCPUs (Intel Xeon)"}, {"method": "HSEsol", "program": "our DFT code", "values": {"volume": 11.97, "a": 5.434, "b": 19.149, "c": 9.202}, "magnetic_order": "antiferromagnetic", "vCPU_hours": 135, "longest_run": "Our DFT code, HSEsol relaxation (80 atoms, 4 k-points, spin-polarised, 7 steps): 82 min on 32 vCPUs (Intel Xeon)"}, {"method": "PBE0", "program": "our DFT code", "values": {"volume": 12.35, "a": 5.489, "b": 19.312, "c": 9.323}, "magnetic_order": "antiferromagnetic", "vCPU_hours": 58, "longest_run": "Our DFT code, PBE0 single point (80 atoms, 4 k-points, spin-polarised): 18 min on 32 vCPUs (Intel Xeon)"}, {"method": "r²SCAN0", "program": "our DFT code", "values": {"volume": 12.07, "a": 5.448, "b": 19.205, "c": 9.228}, "magnetic_order": "antiferromagnetic", "vCPU_hours": 54, "longest_run": "Our DFT code, r²SCAN0 single point (80 atoms, 4 k-points, spin-polarised): 14 min on 32 vCPUs (Intel Xeon)"}, {"method": "r²SCANh", "program": "our DFT code", "values": {"volume": 12.16, "a": 5.461, "b": 19.261, "c": 9.246}, "magnetic_order": "antiferromagnetic", "vCPU_hours": 51, "longest_run": "Our DFT code, r²SCANh single point (80 atoms, 4 k-points, spin-polarised): 15 min on 32 vCPUs (Intel Xeon)"}]}, "without_a_value": [{"methods": ["revTPSS in VASP"], "why": "It gave no result. It was stopped before it finished."}, {"methods": ["OFR2 in VASP"], "why": "Our set-up doesn't run it."}], "notes_on_the_results": {"notes_on_several_methods": [{"methods": ["PBE+D3", "revPBE+D3", "r²SCAN+D3", "HSE06+D3"], "note": "D3's coefficients change steeply with this crystal's size, which may have given it a false cell, energy, modulus or magnetic order."}]}}